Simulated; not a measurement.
{"title": "SnH₂* → SnH* + H*, bridging the two atoms of one dimer (Si and Si) on Si(001)-2×1", "sort": "decomposition of an adsorbed fragment", "process": "epitaxy on Si from the vapour, or its doping, pretreatment or contamination", "equation": "SnH₂* → SnH* + H*", "surface": "Si(001)-2×1: rows of dimers, eight to a cell. It is clean but for the reacting site. The site is the two atoms of one dimer (Si and Si), which the group bridges. In the equation, * marks a group on the surface.", "series": [{"series": "decomposition of an adsorbed fragment, as the reaction changes (crystal: Si; face: (001)-2×1; cover of the other sites: none; bridging the two atoms of one dimer (Si and Si))", "what_changes": "the reaction", "here": "SnH₂* → SnH* + H*"}, {"series": "decomposition of an adsorbed fragment, as the crystal changes (reaction: SnH₂* → SnH* + H*; face: (001)-2×1; cover of the other sites: none; site: the two atoms of one dimer, bridged)", "what_changes": "the crystal", "here": "Si, bridging the two atoms of one dimer (Si and Si)"}, {"series": "decomposition of an adsorbed fragment, as the crystal changes (reaction: SnH₂* → SnH* + H*; face: (001)-2×1; cover of the other sites: none; strain: that of growth on Si; bridging the two atoms of one dimer (Si and Si))", "what_changes": "the crystal", "here": "Si"}, {"series": "decomposition of an adsorbed fragment, as the site changes (reaction: SnH₂* → SnH* + H*; crystal: Si; face: (001)-2×1; cover of the other sites: none)", "what_changes": "the site", "here": "bridging the two atoms of one dimer (Si and Si)"}, {"series": "decomposition of an adsorbed fragment, as the top layers change (reaction: SnH₂* → SnH* + H*; crystal: Si; face: (001)-2×1; cover of the other sites: none; site: the two atoms of one dimer, bridged)", "what_changes": "the top layers", "here": "the crystal's own, bridging the two atoms of one dimer (Si and Si)"}], "method": {"slab": "The slab has 7 atomic layers, and was built at the bulk's r²SCAN+rVV10 lattice constants. Its lowest two layers are held, as is the underside's ending of H. The top's reconstruction and cover were chosen, and weren't tested against others. For this record DFT relaxed all but the 64 held atoms of the slab's 147 (SnSi₁₁₂H₃₄), in a periodic cell of 15.37 by 15.37 Å at 90° (2.36 nm²) that is 25 Å high.", "dft": "Plane-wave PAW DFT in our DFT code, with a cutoff of 510 eV (around which the plane waves fade out), the single k-point (0.25, 0.25), Gaussian smearing of 0.02 eV and a dipole correction. Structures were converged on r²SCAN+rVV10's own forces, to 0.03 eV/Å unless a doubt says otherwise, by our optimiser, in which a learned potential only chooses the next point. Each energy is then a single point with a search for lower electronic states, magnetic ones included. The values in HSE06-D3(BJ), rev-vdW-DF2 and RPBE are such single points on r²SCAN+rVV10's structures, and not those methods' own minima or saddles. RPBE has no dispersion term, so can put a state that dispersion binds, as it does a large adsorbed molecule, far too high.", "search": "Paths were searched with the potential PET-MAD (PET-MAD-S 1.6, learned from r²SCAN without spin), with D3(BJ) added. From 4 choices of reacting atoms it relaxed 102 poses with the bonds half made, tried to climb from 8 of them to saddles, and drove the bonds from 10 other starts, and found 17 paths, repeats included. 2 of the lowest paths were then tried in DFT. The record gives one that runs downhill from the gas if there is one, and otherwise the lowest, preferring those without side reactions. Each saddle has a negative curvature in DFT, and was followed down on both sides. A lower path, or another reaction altogether, may exist.", "zero_point_terms": "They are harmonic, from the vibrations of 9 atoms at and around the reacting bonds, with all the others held. Each is for r²SCAN+rVV10's own states, and needn't suit a method whose value is between others.", "warnings": "The optimiser's points go through the program's interface for dynamics, which can warn of a trajectory's energy whenever the search jumps to an unrelated structure. A real change of electronic state at a given structure shows against its single point, and is then listed as a doubt."}, "known_errors": ["This sort of step missed our check against measurements. Against a barrier that we estimated from the measured lifetime of SiH₃ on Si(001) and an assumed prefactor, with zero-point terms added and the lowest of our mechanisms, r²SCAN+rVV10 was 0.34 eV too low (36% of its size). On the same structures the error was 0.34 eV (37%) in HSE06-D3(BJ), 0.53 eV (56%) in rev-vdW-DF2, 0.40 eV (43%) in RPBE.", "In 94 random steps of this kind, a second search with two to four times the tries found a path more than 0.1 eV lower, or one with no barrier, in 6, where barriers averaged 1.0 eV. Six slower ones hadn't ended, and neither search can find a mechanism that wasn't among its routes.", "On our structures, mostly of non-metals, VASP's single points repeated 133 of r²SCAN+rVV10's barriers to 0.008 eV on average (1% of their mean size), and 159 reaction energies to 0.012 eV (1%). A finer k-mesh moved such values by under 0.01 eV on average (under 1%), and by 0.17 eV at most.", "Energies are electronic ones, extrapolated to no smearing, with no zero-point, thermal or entropy terms and no spin–orbit coupling. They hold for this slab and coverage, and the slab's size wasn't varied for this case."], "doubts": ["Some of these results are doubtful; see the notes after them."], "reacting_bonds": {"site_and_mechanism": "the group's H moves to a surface Si atom that is two bonds from its site", "bonds_to_form": ["H147–Si8"], "bonds_to_break": ["Sn145–H147"]}, "outcome": "One saddle was found on the path.", "values": [{"quantity": "barrier", "definition": "The energy of the saddle less that of the surface before the step.", "eV": {"r²SCAN+rVV10": 0.52, "HSE06-D3(BJ)": 0.63, "rev-vdW-DF2": 0.45, "RPBE": 0.51}, "agreement": "The slab's 3 methods with dispersion span 0.18 eV, or 35% of r²SCAN+rVV10's value.", "zero_point_term_to_add_eV": {"r²SCAN+rVV10": -0.08}}, {"quantity": "reverse barrier", "definition": "The energy of the saddle less that of the path's end.", "eV": {"r²SCAN+rVV10": 1.21, "HSE06-D3(BJ)": 1.2, "rev-vdW-DF2": 1.09, "RPBE": 1.08}, "agreement": "The slab's 3 methods with dispersion span 0.12 eV, or 10% of r²SCAN+rVV10's value.", "zero_point_term_to_add_eV": {"r²SCAN+rVV10": -0.09}}, {"quantity": "reaction energy", "definition": "The energy of the path's end less that of the surface before the step. It's negative where the step releases energy. The product is the minimum in which this path ends, and may not be the lowest.", "eV": {"r²SCAN+rVV10": -0.69, "HSE06-D3(BJ)": -0.57, "rev-vdW-DF2": -0.63, "RPBE": -0.57}, "agreement": "The slab's 3 methods with dispersion agree on the sign, and span 0.12 eV, or 17% of r²SCAN+rVV10's value. RPBE, without dispersion, has the same sign as r²SCAN+rVV10.", "zero_point_term_to_add_eV": {"r²SCAN+rVV10": 0.01}}], "rate_constants": {"about": "log₁₀ of rates in s⁻¹ over one saddle at one site, by harmonic transition-state theory. Each takes its method's energies, and r²SCAN+rVV10's quantum vibrations of the atoms that the zero-point terms cover, with those under 50 cm⁻¹ raised to that. The spread is that of the methods with dispersion. It isn't the whole error, since tunnelling, other paths, anharmonic motion and the other atoms' entropy are left out. None is given where a barrier is too low for the theory, or from a molecule that the method binds by under 3kT. They haven't been checked against measurements, and aren't rates of growth or etching.", "tables": [{"of": "From the surface before the step over the saddle.", "rates": [{"celsius": 400, "log10_per_second": {"r²SCAN+rVV10": 9.3, "HSE06-D3(BJ)": 8.5, "rev-vdW-DF2": 9.8, "RPBE": 9.4}, "spread_in_decades": 1.3}, {"celsius": 600, "log10_per_second": {"r²SCAN+rVV10": 10.1, "HSE06-D3(BJ)": 9.5, "rev-vdW-DF2": 10.5, "RPBE": 10.2}, "spread_in_decades": 1.0}, {"celsius": 800, "log10_per_second": {"r²SCAN+rVV10": 10.6, "HSE06-D3(BJ)": 10.1, "rev-vdW-DF2": 10.9, "RPBE": 10.7}, "spread_in_decades": 0.8}, {"celsius": 1000, "log10_per_second": {"r²SCAN+rVV10": 11.0, "HSE06-D3(BJ)": 10.5, "rev-vdW-DF2": 11.2, "RPBE": 11.0}, "spread_in_decades": 0.7}]}, {"of": "Backwards from the path's end over the saddle.", "rates": [{"celsius": 400, "log10_per_second": {"r²SCAN+rVV10": 4.3, "HSE06-D3(BJ)": 4.4, "rev-vdW-DF2": 5.3, "RPBE": 5.3}, "spread_in_decades": 1.0}, {"celsius": 600, "log10_per_second": {"r²SCAN+rVV10": 6.3, "HSE06-D3(BJ)": 6.3, "rev-vdW-DF2": 7.0, "RPBE": 7.1}, "spread_in_decades": 0.7}, {"celsius": 800, "log10_per_second": {"r²SCAN+rVV10": 7.5, "HSE06-D3(BJ)": 7.6, "rev-vdW-DF2": 8.1, "RPBE": 8.2}, "spread_in_decades": 0.6}, {"celsius": 1000, "log10_per_second": {"r²SCAN+rVV10": 8.4, "HSE06-D3(BJ)": 8.4, "rev-vdW-DF2": 8.9, "RPBE": 8.9}, "spread_in_decades": 0.5}]}]}, "notes": ["A separate search over sites and conformers found no product of this equation alone that lies more than 0.05 eV below this path's.", "HSE06-D3(BJ)'s values are less sure, since the program warned of the surface before the step, the saddle and the path's end (dispersion reference change)."], "states": {"about": "All of these are r²SCAN+rVV10's, unless a key names another method. An atom's number is its place in the cell, and a bonded neighbour is any atom within about 1.3 times the sum of the covalent radii, which at a saddle can be a mere contact. Energies count from the surface before the step, with any arriving gas far away. An imaginary wavenumber is from DFT's curvature along a direction that the optimiser's model gave, so its size is a lower limit. Stiff vibrations are the harmonic ones above 1300 cm⁻¹, of the atoms around the reacting bonds alone. Bader's charges are left out where their basins were doubtful, and on a slab with covalent bonds between like atoms, where their signs can mislead. Löwdin's are on another scale, and are too positive by the electrons that their orbitals miss, as their mean shows. Atoms' moments are Hirshfeld's. A slab's gap and edges are those of the whole thin slab at its k-points, surface states and underside included, so they aren't the material's own. Those points omit Γ, so they can overstate even the slab's gap, and serve only to compare states. The dipole is the whole cell's, and is positive where its positive end is on top.", "in_order": [{"state": "the surface before the step", "is": "a minimum", "energy_eV": 0.0, "lengths_Å": {"H147–Si8": 3.99, "Sn145–H147": 1.71}, "stiff_vibrations_per_cm": [1896, 1919], "bonded_neighbours_Å": {"Si8": "Si7 2.32, Si20 2.38, Si24 2.38", "Sn145": "H147 1.71, H146 1.71, Si12 2.58, Si11 2.58", "H147": "Sn145 1.71"}, "loewdin_charges_e": {"Si8": -0.14, "Sn145": 0.43, "H147": -0.06, "mean of all atoms": 0.04}, "gap_eV": {"r²SCAN+rVV10": 0.63, "HSE06-D3(BJ)": 1.01}, "band_edges_from_the_vacuum_eV": {"r²SCAN+rVV10": {"highest_filled": -5.21, "lowest_empty": -4.57}, "HSE06-D3(BJ)": {"highest_filled": -5.38, "lowest_empty": -4.36}}, "dipole_e_Å": -0.11}, {"state": "the path's start", "is": "a minimum", "energy_eV": 0.0, "lengths_Å": {"H147–Si8": 4.0, "Sn145–H147": 1.71}}, {"state": "the saddle", "is": "a saddle", "energy_eV": 0.52, "lengths_Å": {"H147–Si8": 1.84, "Sn145–H147": 1.99}, "angles_deg": {"Sn145–H147–Si8": 142}, "imaginary_wavenumber_per_cm": 618, "stiff_vibrations_per_cm": [1807], "bonded_neighbours_Å": {"Si8": "H147 1.84, Si7 2.36, Si24 2.39, Si20 2.41", "Sn145": "H146 1.73, H147 1.99, Si12 2.57, Si11 2.61", "H147": "Si8 1.84, Sn145 1.99"}, "loewdin_charges_e": {"Si8": -0.06, "Sn145": 0.31, "H147": -0.03, "mean of all atoms": 0.04}, "gap_eV": {"r²SCAN+rVV10": 0.36, "HSE06-D3(BJ)": 0.68}, "dipole_e_Å": -0.14}, {"state": "the path's end", "is": "a minimum", "energy_eV": -0.69, "lengths_Å": {"H147–Si8": 1.49, "Sn145–H147": 4.24}, "stiff_vibrations_per_cm": [1682, 2169], "bonded_neighbours_Å": {"Si8": "H147 1.49, Si20 2.36, Si24 2.36, Si7 2.39", "Sn145": "H146 1.77, Si11 2.62, Si12 2.63", "H147": "Si8 1.49"}, "loewdin_charges_e": {"Si8": 0.18, "Sn145": 0.15, "H147": -0.04, "mean of all atoms": 0.04}, "moments_muB": {"cell": 0.0, "Si7": -0.55, "Sn145": 0.2, "Si12": 0.19, "Si11": 0.18}, "gap_eV": {"r²SCAN+rVV10": 0.45, "HSE06-D3(BJ)": 0.73}, "dipole_e_Å": -0.23}]}, "structures": {"about": "Positions in Å of the reacting groups and the atoms that hold them, with the vacuum along +z. The slab is periodic in its plane, so two bonded atoms may be printed a cell apart. The minima and saddles are r²SCAN+rVV10's.", "the path's start": "Si7 8.73 3.80 14.54; Si8 10.94 3.84 15.25; Si11 8.46 7.69 14.95; Si12 10.88 7.69 14.88; Si20 11.43 2.02 13.80; Si24 11.42 5.67 13.80; Sn145 9.74 7.69 17.19; H146 9.66 9.11 18.13; H147 9.66 6.28 18.15", "the saddle": "Si7 8.61 3.79 14.49; Si8 10.85 3.94 15.23; Si11 8.51 7.61 15.01; Si12 10.92 7.70 14.91; Si20 11.47 2.05 13.87; Si24 11.42 5.73 13.74; Sn145 9.88 6.88 17.11; H146 9.96 7.85 18.53; H147 10.45 5.03 16.66", "the path's end": "Si7 8.41 3.84 14.91; Si8 10.80 3.85 14.99; Si11 8.35 7.67 14.99; Si12 10.90 7.69 14.97; Si20 11.44 1.95 13.75; Si24 11.44 5.76 13.77; Sn145 9.63 7.60 17.28; H146 9.62 9.37 17.31; H147 11.34 3.83 16.38"}, "notes_on_the_results": {"doubts": ["A lower electronic state turned up at the path's end, and was relaxed there. The path itself was followed in a higher one."]}, "run_times": ["relaxations with the learned potential PET-MAD and D3(BJ) (147 atoms): 19 s on 8 vCPUs (AMD EPYC).", "r²SCAN+rVV10 relaxation in our DFT code, with the learned potential PET-MAD choosing the steps, 15 runs (147 to 149 atoms): 58 to 1,659 s each on 16 vCPUs (AMD EPYC, Intel Xeon).", "r²SCAN+rVV10 single point in our DFT code, with a search for lower electronic states, 16 runs (147 atoms): 141 to 1,317 s each on 16 vCPUs (AMD EPYC, AMD EPYC 9755, Intel Xeon).", "search for the step's paths with the learned potential PET-MAD and D3(BJ) (147 atoms): 655 s on 16 vCPUs (Intel Xeon).", "r²SCAN+rVV10 search for saddles and their ends in our DFT code, with the learned potential PET-MAD choosing the steps (147 atoms): 1,438 s on 16 vCPUs (Intel Xeon).", "rev-vdW-DF2 single point in our DFT code, with a search for lower electronic states (147 atoms): 243 s on 16 vCPUs (Intel Xeon).", "RPBE single point in our DFT code, with a search for lower electronic states (147 atoms): 56 s on 16 vCPUs (AMD EPYC).", "HSE06-D3(BJ) single point in our DFT code, with a search for lower electronic states (147 atoms): 884 s on 16 vCPUs (Intel Xeon).", "rev-vdW-DF2 single points on 2 structures in our DFT code, with a search for lower electronic states (147 atoms): 247 s on 16 vCPUs (AMD EPYC).", "RPBE single points on 2 structures in our DFT code, with a search for lower electronic states (147 atoms): 168 s on 16 vCPUs (AMD EPYC).", "HSE06-D3(BJ) single points on 2 structures in our DFT code, with a search for lower electronic states (147 atoms): 1,737 s on 16 vCPUs (AMD EPYC).", "r²SCAN+rVV10 force constants by finite differences in our DFT code, 3 runs (147 atoms): 551 to 2,713 s each on 16 vCPUs (AMD EPYC, Intel Xeon).", "search for the lowest product with the learned potential PET-MAD and D3(BJ) (147 atoms): 281 s on 16 vCPUs (Intel Xeon)."]}